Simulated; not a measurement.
{"material": "amorphous Al₆₄B₃₀Ge₆ oxide", "family": "silicate glasses and oxynitrides", "design": {"base": "Al", "second": "Ge", "second_percent": 6, "third": "B", "third_percent": 30, "fourth": null, "fourth_percent": 0, "nitrogen": 0}, "nominal_atomic_percent": {"Al": 25.3, "B": 11.86, "Ge": 2.37, "O": 60.47}, "method": "One cell of this glass, which learned potentials quenched from the melt and DFT then relaxed. One cell's values scatter about the glass's. Springs kept the hot anions from pairing. So fast a quench leaves more disorder than a real glass has, and the composition may really crystallise or unmix. VASP then calculated the cells in r²SCAN+rVV10 at one k-point, without spin. A cell counts as relaxed if no force is over 0.15 eV/Å. A learned potential proposes how the ions follow a strain or a field, and directions in which it slides are pinned. That can leave one cell's modulus a fifth too high. The moduli are Voigt's averages, an upper bound. Neighbours are counted within 1.32 times the cation's usual distance to its three nearest anions, and their means are over the cations. The mean bond length averages each kind of bond's median. The formation energy is from the elements' crystals and molecules, whose runs had their own cutoff and k-meshes, with no correction. The electrons' responses are plain r²SCAN's. The spectrum is of independent electrons on a finer mesh, with the empty bands raised by HSE06's shift. Tauc's line is fitted where α is 30,000 to 200,000 per cm, and no gap is given where it ends well below the cells' lowest transitions. The index is at 633 nm, from ε∞ in a finite field, with that spectrum's dispersion.", "check_against_measurements": {"summary": "Against measurements on dense films and bulk glasses of oxides and oxynitrides, this method's mean error, and its root-mean-square error in a change, were: density 1% low and 5% (45 cases); Young's modulus 18% low and 21% (29 cases); index 1% high and 3% (34 cases); dielectric constant κ 3% low and 37% (76 cases); Tauc gap 13% low and 23% (31 cases, and 1 with no value). Over amorphous materials of all sorts, they were 1% high and 2% for 50 bond lengths, and 1% high and 13% for 53 coordination numbers. No formation energy or thermal conductivity was compared.", "properties": {"density": {"bar": "met", "least_change_taken_as_resolved": "12%"}, "Young's modulus": {"bar": "missed, with an error in a change of 21% (23% among films), against a bar of 11% and 64% for predicting no change", "least_change_taken_as_resolved": "26%"}, "refractive index": {"bar": "missed, with an error in a change of 4.1% among films, against a bar of 3.5% and 19% for predicting no change", "least_change_taken_as_resolved": "7%"}, "dielectric constant κ": {"bar": "missed, with an error in a change of 37% (45% among films), against a bar of 15% and 90% for predicting no change", "least_change_taken_as_resolved": "57%"}, "Tauc gap": {"bar": "missed, with an error in a change of 23%, against a bar of 9% and 39% for predicting no change", "least_change_taken_as_resolved": "26%"}, "mean bond length": {"bar": "missed, with an error in a change of 2.7% among films, against a bar of 2% and 22% for predicting no change", "least_change_taken_as_resolved": "4%"}, "mean coordination number": {"bar": "missed, with an error in a change of 13% (15% among films), against a bar of 10% and 69% for predicting no change", "least_change_taken_as_resolved": "17%"}}}, "atoms_in_the_cell": {"Al": 24, "B": 12, "Ge": 3, "O": 60}, "density_g_per_cm3": 2.918, "youngs_modulus_gpa": 104.643, "mean_coordination": 4.051, "mean_bond_length_angstrom": 1.698, "formation_energy_ev_per_atom": -2.864, "static_dielectric_constant": 6.169, "refractive_index": 1.624, "tauc_gap_ev": 5.733, "bulk_modulus_gpa": 91.022, "shear_modulus_gpa": 39.989, "electronic_dielectric_constant": 2.6, "hse06_gap_between_levels_at_gamma_ev": 5.386, "failures": [], "structure_from_the_learned_potential": {"cubic_cell_side_angstrom": 10.371, "positions_angstrom": {"Al": [[9.925, 4.898, 7.231], [10.153, 3.882, 10.178], [7.446, 5.988, 9.567], [2.665, 5.012, 0.894], [9.335, 5.72, 4.09], [8.359, 9.733, 7.669], [6.245, 2.889, 9.46], [6.118, 9.369, 1.75], [0.296, 7.733, 3.004], [7.223, 4.907, 5.538], [9.736, 7.136, 8.732], [0.717, 3.273, 4.714], [3.839, 2.601, 0.051], [5.364, 9.704, 6.528], [8.951, 9.282, 0.363], [4.474, 1.868, 7.082], [6.306, 6.163, 2.789], [6.401, 2.245, 2.296], [3.128, 6.57, 3.702], [4.527, 5.475, 9.154], [0.28, 7.88, 6.184], [2.102, 5.258, 6.785], [1.087, 1.041, 9.71], [4.385, 6.537, 6.196]], "B": [[8.778, 1.51, 9.451], [5.87, 7.956, 8.02], [9.002, 1.651, 3.689], [2.312, 9.446, 3.3], [3.956, 7.797, 0.608], [7.769, 4.484, 1.177], [4.552, 4.201, 2.674], [0.68, 5.211, 2.335], [4.393, 0.531, 3.362], [5.518, 8.298, 4.222], [3.301, 2.356, 4.823], [0.057, 10.313, 2.658]], "Ge": [[7.423, 1.66, 5.706], [1.625, 8.466, 10.004], [2.171, 9.955, 7.323]], "O": [[7.562, 5.594, 3.851], [9.564, 8.467, 7.477], [2.843, 5.93, 5.313], [4.795, 8.069, 7.146], [0.23, 4.509, 3.536], [6.139, 4.632, 9.288], [7.595, 1.552, 3.848], [5.983, 9.302, 4.949], [0.884, 4.44, 1.091], [3.621, 2.923, 6.028], [6.689, 9.075, 7.78], [5.577, 2.363, 0.655], [7.595, 9.929, 1.188], [4.592, 5.615, 2.974], [1.519, 9.084, 5.982], [8.544, 7.733, 9.953], [8.712, 0.139, 9.233], [0.751, 7.013, 9.833], [3.814, 6.456, 0.234], [9.964, 9.096, 2.162], [2.49, 1.547, 0.142], [4.75, 2.282, 8.721], [5.113, 8.44, 0.69], [0.467, 9.785, 10.3], [2.776, 8.456, 0.935], [0.349, 4.242, 8.64], [6.899, 5.597, 1.241], [10.008, 7.378, 4.609], [2.579, 8.824, 8.603], [8.639, 4.736, 0.138], [2.173, 2.571, 4.162], [3.611, 3.759, 1.812], [3.356, 4.223, 9.811], [5.946, 1.04, 6.492], [8.984, 5.108, 5.737], [5.542, 3.492, 3.208], [2.038, 5.827, 2.448], [0.929, 4.065, 6.236], [3.774, 0.192, 6.888], [10.013, 6.273, 2.321], [7.778, 3.307, 1.803], [1.998, 8.106, 3.423], [9.652, 2.268, 4.673], [7.099, 3.276, 6.108], [4.238, 1.463, 4.301], [0.692, 6.433, 7.137], [6.174, 7.971, 3.012], [3.613, 9.785, 3.251], [8.641, 5.859, 8.199], [5.495, 0.544, 2.531], [8.501, 0.478, 6.361], [3.6, 5.712, 7.649], [1.23, 0.866, 7.973], [9.949, 2.022, 10.055], [1.315, 0.006, 3.179], [4.412, 7.578, 4.571], [5.982, 6.96, 8.896], [5.927, 5.847, 6.039], [9.607, 1.018, 2.632], [7.815, 2.326, 9.055]]}}, "structure_relaxed_by_dft": {"cubic_cell_side_angstrom": 10.362, "positions_angstrom": {"Al": [[9.907, 4.875, 7.217], [10.144, 3.865, 10.166], [7.447, 5.981, 9.569], [2.657, 5.017, 0.881], [9.314, 5.717, 4.078], [8.36, 9.717, 7.661], [6.238, 2.882, 9.447], [6.117, 9.373, 1.741], [0.295, 7.723, 3.0], [7.214, 4.912, 5.534], [9.737, 7.109, 8.718], [0.722, 3.275, 4.699], [3.838, 2.607, 0.07], [5.367, 9.703, 6.529], [8.948, 9.266, 0.362], [4.475, 1.87, 7.08], [6.294, 6.175, 2.777], [6.402, 2.242, 2.302], [3.12, 6.562, 3.7], [4.529, 5.475, 9.147], [0.282, 7.862, 6.178], [2.099, 5.246, 6.789], [1.089, 1.048, 9.713], [4.373, 6.538, 6.191]], "B": [[8.768, 1.501, 9.441], [5.868, 7.944, 8.014], [9.001, 1.655, 3.678], [2.315, 9.433, 3.303], [3.952, 7.803, 0.607], [7.77, 4.484, 1.186], [4.545, 4.198, 2.665], [0.671, 5.2, 2.326], [4.396, 0.531, 3.367], [5.509, 8.301, 4.215], [3.306, 2.375, 4.816], [0.059, 10.307, 2.643]], "Ge": [[7.428, 1.664, 5.706], [1.618, 8.457, 10.007], [2.172, 9.943, 7.322]], "O": [[7.54, 5.601, 3.848], [9.563, 8.449, 7.472], [2.83, 5.935, 5.316], [4.787, 8.066, 7.139], [0.214, 4.502, 3.528], [6.134, 4.624, 9.286], [7.587, 1.564, 3.844], [5.971, 9.307, 4.942], [0.879, 4.433, 1.081], [3.619, 2.93, 6.032], [6.692, 9.062, 7.768], [5.583, 2.375, 0.662], [7.595, 9.928, 1.18], [4.583, 5.621, 2.957], [1.527, 9.061, 5.98], [8.54, 7.708, 9.945], [8.706, 0.127, 9.223], [0.757, 6.993, 9.825], [3.808, 6.458, 0.226], [9.956, 9.082, 2.151], [2.489, 1.548, 0.16], [4.743, 2.274, 8.722], [5.104, 8.457, 0.683], [0.462, 9.781, 10.294], [2.766, 8.453, 0.951], [0.338, 4.216, 8.623], [6.902, 5.609, 1.236], [9.998, 7.365, 4.606], [2.585, 8.81, 8.608], [8.631, 4.719, 0.135], [2.196, 2.623, 4.127], [3.606, 3.759, 1.796], [3.355, 4.221, 9.795], [5.947, 1.046, 6.492], [8.974, 5.1, 5.722], [5.53, 3.488, 3.212], [2.034, 5.82, 2.446], [0.934, 4.059, 6.225], [3.778, 0.194, 6.892], [9.992, 6.272, 2.312], [7.778, 3.315, 1.833], [1.996, 8.093, 3.434], [9.66, 2.256, 4.669], [7.101, 3.283, 6.115], [4.235, 1.464, 4.305], [0.683, 6.418, 7.139], [6.159, 7.977, 2.994], [3.618, 9.771, 3.263], [8.629, 5.842, 8.187], [5.494, 0.549, 2.525], [8.503, 0.474, 6.355], [3.598, 5.71, 7.644], [1.23, 0.865, 7.976], [9.935, 2.015, 10.057], [1.32, 0.006, 3.161], [4.412, 7.564, 4.564], [5.976, 6.949, 8.897], [5.921, 5.848, 6.048], [9.594, 1.017, 2.615], [7.801, 2.312, 9.036]]}}, "run_times": ["melt and quench on the learned potential PET-MAD-S 1.6 (with VASP's single points, to correct its pressure), 6 runs (99 to 104 atoms): 3,633 to 6,654 s each on 4 vCPUs (AMD EPYC, Intel Xeon).", "r²SCAN+rVV10 relaxation in VASP, 6 runs (99 to 104 atoms): 381 to 623 s each on 16 vCPUs (AMD EPYC, Intel Xeon).", "r²SCAN response to a field in VASP, 4 runs (99 to 104 atoms): 570 to 905 s each on 16 vCPUs (AMD EPYC, Intel Xeon).", "r²SCAN+rVV10 force constants in VASP, 4 runs (99 to 104 atoms): 882 to 1,055 s each on 16 vCPUs (AMD EPYC).", "r²SCAN+rVV10 elastic constants in VASP, 5 runs (99 to 101 atoms): 952 to 1,770 s each on 16 vCPUs (AMD EPYC).", "HSE06 levels in VASP, 4 runs (99 to 104 atoms): 147 to 174 s each on 16 vCPUs (AMD EPYC).", "r²SCAN optical spectrum in VASP, 4 runs (99 to 104 atoms): 475 to 1,049 s each on 16 vCPUs (AMD EPYC).", "r²SCAN+rVV10 elastic constants in VASP, with no result: 1,218 s on 16 vCPUs (AMD EPYC)."]}